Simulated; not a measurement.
{"formula": "Gd2CuO4", "space_group": "Cmce", "property": "refractive index and optical absorption", "method": {"name": "r²SCAN by independent particles, moved to HSE06's gap, without excitons, local fields, phonons or spin–orbit coupling", "program": "dft", "known_error": "We have no test on magnets, and in our tests on 54 other crystals with direct gaps over 1.2 eV, it missed the refractive index measured below the gap by 3% on average."}, "notes": ["The onsets share the error of HSE06's gap. In our tests on 44 magnetic insulators of 3d metals, HSE06 missed the measured gap, mostly an edge of absorption, by 0.7 eV on average, and was usually too wide.", "Coordinates of k are in the reciprocal axes of the conventional cell.", "The remaining notes are on the crystal's structure and ground state.", "r²SCAN can choose the wrong magnetic order, or give one to a crystal that really has none."], "caution": "Some of these results are doubtful; see the notes after them.", "structure": {"cell": {"a": 11.949, "b": 5.494, "c": 5.493}, "sites": [["Gd", "8d", 0.3487, 0, 0], ["Cu", "4a", 0, 0, 0], ["O", "8e", 0.25, 0.2428, 0.25], ["O", "8f", 0, 0.2193, 0.7198]], "relaxed_in": "r²SCAN", "starting_structure": "a calculated one from the Open Quantum Materials Database"}, "values": {"refractive_index_at_long_wavelengths": 2.25, "electronic_permittivity": 5.08, "refractive_index_at_589_nm": 2.41, "refractive_index_at_589_nm_by_polarisation": {"along a": 2.0, "along b": 2.59, "along c": 2.59}, "birefringence_at_long_wavelengths": 0.409, "birefringence_at_589_nm": 0.587, "abbe_number": 8.1, "onset_of_direct_absorption_at_1_per_μm_eV": 3.24, "onset_above_band_gap_eV": 0.62, "onset_of_direct_absorption_at_10_per_μm_eV": 3.28, "direct_absorption_at_589_nm_per_μm": 0, "efficiency_of_an_ideal_solar_cell_0.5_μm_thick_by_direct_absorption_percent": 2.1}, "measured": ["Measured on Gd2CuO4 (I4/mmm): electronic permittivity 5.9 (single crystal, in the basal plane, 300 K, infrared reflectance)."], "ground_state": {"method": "r²SCAN", "program": "dft", "energy_above_hull_meV_per_atom": 0, "magnetic_order": "antiferromagnetic"}, "notes_on_the_results": {"notes": ["Every transition is moved up by 2.04 eV, which makes the least direct gap 3.15 eV, as in HSE06. The band gap in HSE06 is 2.63 eV, and without phonons nothing is absorbed between the two.", "The transition across r²SCAN's least direct gap, at a point near k = (0.06, 0.52, 0.49), is forbidden or nearly so: its Kane energy 2|p|²/m is under 0.01 eV. No transition at that point up to 3.0 eV higher has a mean Kane energy of 1 eV.", "Some polarisation reaches 1 per μm at 3.24 eV, and at 3.90 eV all of them do, a spread of 0.66 eV. By axis, it is first reached at 3.90 eV along a, 3.24 eV along b and 3.24 eV along c.", "Up to 10 eV, the mean ε₂, smoothed, has peaks of 12 at 3.4 eV, 4.3 at 7.5 eV and 4.8 at 9.0 eV.", "Sunlight (AM1.5G) offers 4.8 mA/cm² above the band gap of 2.63 eV, of which a film 500 nm thick on a mirror, with no reflection at its front, absorbs 1.0 by direct transitions. With only the radiative loss of a perfect absorber with that gap, a film's efficiency would be 2.1%. With so indirect a gap a real film also absorbs with a phonon's help, as silicon does, and could be far more efficient. That is as uncertain as the absorption near the edge.", "The shift exceeds the gap that it corrects, so the strength of the absorption near the edge is uncertain. Where that absorption is strong, the index is uncertain too, even at long wavelengths. In a magnet one shift for all transitions is crude, and those within an ion's own shell, which colour many such crystals, are missing. r²SCAN misplaces the f levels of Gd, so the transitions from or to them are unreliable.", "The remaining notes are on the crystal's structure and ground state.", "Without a U, the gap in r²SCAN of a compound with moments on an open d shell can be several times too narrow."]}, "run_times": {"this_property": ["HSE06 single point with band energies (14 atoms, 36 k-points, bands at 5 k-points, spin-polarised): 68 s on 16 vCPUs (AMD EPYC).", "r²SCAN single point with independent-particle optics, 2 runs (14 atoms, 200 k-points, spin-polarised): 79 s (1 k-point for the optics, 67 empty bands) and 21 min (89 empty bands) on 16 vCPUs (AMD EPYC).", "Together these used 6.3 vCPU-hours."]}}